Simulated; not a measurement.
{"formula": "Ti4ON", "space_group": "I4_1md", "property": "orbital make-up of the electronic states", "method": {"name": "r²SCAN, with Löwdin's projections of the states", "program": "our DFT code", "known_error": "In our tests on 61 crystals, our DFT code and VASP agreed within 0.05 eV on a centre and 1 point on a share nine times in ten, but another choice of orbitals often changes a share by 10 to 60% of itself, and typically moves a centre by 0.1 eV, or by 0.3 for an early metal's d and 0.7 for a metal's p."}, "notes": ["Our DFT code projects the states on free atoms' orbitals, made orthogonal by Löwdin's method, and our own script averages over energy, so counts and shares are approximate.", "A shell's centre is the mean energy of the middle 80% of its filled states, over all its element's atoms, and its marks are the means around their 10% and 90% points. Its count includes its share of the bonds, so a formally empty shell has one too.", "What a shell has below the lowest energy that is counted, as in the 2s bands of N, O and F, is left out, so its count can be short.", "Energies are from the Fermi level, and states are counted down to −12 eV. A shell may have gaps between its marks, so its centre is a mean and needn't be a level. Weight in a distant band can pull a mark far out, and the centre too.", "Densities of states are of both spins, and are converged to about 5%, except beside narrow peaks and in dips. Those at the Fermi level are averaged over about 0.1 eV, so beside a steep edge they take in its tail.", "The rest of the states lies in shells that aren't named, such as most elements' outer s, or in no orbital, as between the atoms. Most metals' empty p shells aren't projected on, so their neighbours' counts and shares take in part of that weight."], "values": {"filled_shells": {"Ti 3d": {"electrons_per_atom": 2.8, "centre_eV": -2.06, "lower_mark_eV": -6.6, "upper_mark_eV": -0.4}, "O 2p": {"electrons_per_atom": 4.9, "centre_eV": -7.85, "lower_mark_eV": -8.4, "upper_mark_eV": -6.7}, "N 2p": {"electrons_per_atom": 4.1, "centre_eV": -5.57, "lower_mark_eV": -6.3, "upper_mark_eV": -4.5}}, "states_at_the_fermi_level_per_eV_per_atom": 0.44, "mean_states_per_eV_per_atom_in_ranges_from_the_fermi_level": {"−1.5 to 0 eV": 0.64, "−0.3 to 0 eV": 0.49, "0 to 0.3 eV": 0.53, "0 to 1.5 eV": 0.73}, "shares_at_the_fermi_level_percent": {"Ti 3d": 89, "N 2p": 2, "O 2p": 2, "the rest": 6}, "states_at_the_fermi_level_per_eV_per_atom_of_its_element": {"Ti 3d": 0.59, "O 2p": 0.058, "N 2p": 0.064}}, "structure": {"cell": {"a": 6.984, "c": 6.018}, "sites": [["Ti", "8b", 0, 0.2054, 0], ["Ti", "8b", 0, 0.2056, 0.4945], ["O", "4a", 0, 0, 0.7482], ["N", "4a", 0, 0, 0.2459]], "relaxed_in": "r²SCAN", "starting_structure": "a calculated one from the Alexandria database"}, "ground_state": {"method": "r²SCAN", "program": "our DFT code", "energy_above_hull_meV_per_atom": 23, "magnetic_order": "none"}, "notes_on_the_results": {"notes": ["Within 1.5 eV of the Fermi level the density of states, per eV and atom and averaged over about 0.1 eV, is highest (1.50) at the lower end of that range. Within 1.5 eV of the Fermi level it is lowest (0.40) at −0.35 eV."]}, "run_times": {"this_property": ["Our DFT code, r²SCAN single point with density of states (12 atoms, 8×8×8 k-mesh, 15×15×15 k-mesh for the density of states): 31 s on 16 vCPUs (AMD EPYC)."]}}